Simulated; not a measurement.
{"formula": "Pt2Cu3", "space_group": "C2/m", "property": "Bader charges", "method": {"name": "r²SCAN, with Bader's analysis of the density", "program": "our DFT code", "known_error": "In our tests on over 100 crystals, our DFT code's and VASP's mean charges of an element differed by 0.01 e in the median, and by about 0.3 e at most, in perchlorates, where our DFT code's match a calculation with all the electrons."}, "notes": ["A Bader charge is not an oxidation state: in a salt it's usually smaller, and in an alloy it also counts how the atoms share the space.", "Our own script averages the atoms' charges, and gives any maximum of the density on a bond between two like atoms of a non-metal or metalloid to those atoms.", "Electrons between the atoms, as in an electride, count as an atom's unless the density has a maximum there.", "The values leave out spin–orbit coupling."], "structure": {"cell": {"a": 8.269, "b": 3.785, "c": 5.864, "beta": 134.13}, "sites": [["Pt", "4i", 0.4077, 0, 0.2019], ["Cu", "2a", 0, 0, 0], ["Cu", "4i", 0.1982, 0, 0.5971]], "relaxed_in": "r²SCAN", "starting_structure": "a calculated one from the Alexandria database"}, "values": {"mean_charges_e": {"Pt": -0.47, "Cu": 0.31}, "mean_basin_volumes_Å3": {"Pt": 17.1, "Cu": 10.6}}, "ground_state": {"method": "r²SCAN", "program": "our DFT code", "energy_above_hull_meV_per_atom": 37, "magnetic_order": "none"}, "run_times": {"this_property": ["Our DFT code, r²SCAN single point with Bader charges (5 atoms, 1,296 k-points): 55 s on 4 vCPUs (Intel Xeon)."]}}